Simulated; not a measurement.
{"what": "The least recoil energy that knocks F off a surface, as in sputtering and in the ion step of plasma atomic layer etching", "surface": "bare Al(110), then modified (added F: 16 in the cell, or 17.8 per nm²)", "kick": "It's given to the F atom, along the outward normal.", "series": "Other records change the material, its ending, the modifier, its coverage, the kicked atoms or the angle.", "method": "Born–Oppenheimer molecular dynamics in plane-wave PAW DFT, with r²SCAN in VASP, a cutoff of 400 eV and no dipole correction. It has a shifted 2×2 mesh, Gaussian smearing of 0.2 eV, whose free energy it follows, and the PAW files Al and F.", "search": "The kicked atoms are given one common velocity, and the rest start still, at 0 K. Velocity Verlet moves them on VASP's forces, with no thermostat and a time step that keeps each move under about 0.1 Å. As bonds stretch, the electrons are solved again from spin-polarised starts, and a lower state is taken. A trial near the threshold then goes back to about where that state became the lower. The energy that it still gains is added to the outward motion of the kicked atoms and their ligands. A trial ends once the leading atom has turned back, or has come clear, with whatever it carries, by 2.5 Å more than the covalent radii's sum and at least 4 Å, or by 0.8 Å less once it's over the whole slab and pulled by under 0.2 eV/Å. One that does neither in 1.6 ps or 700 steps, or that nears the slab's next image, counts as not leaving. One that is clear counts as leaving if it has energy to spare. That is its kinetic energy along the normal, less the binding that remains and the numerical drift of the total energy, of which a hot molecule, or one with atoms that weren't kicked, is charged only its rise's share. The binding comes from the slab and the fragment calculated apart, each neutral and as it stands. Kicks are tried until one that takes it off and one that doesn't lie within 6%. That assumes that a stronger kick never does less, which can fail where the atom runs into others or can take them with it. Where that seemed likely, a weaker kick was tried too.", "limits": "This is one site and one direction, and counts only the first flight. What leaves is taken to be neutral, and the electrons stay in their lowest state that was found. Their total spin is free to change, which a real flight may be too quick for, and would then cost more. There are no vibrations, which would spread the threshold, and no spin–orbit coupling, which would lower it for a heavy open-shell atom. It isn't the ion energy at which sputtering begins, since an ion passes on only part of its energy, and that has to be turned outwards.", "check_against_measurements": "Three thresholds in r²SCAN were checked against electron-beam damage. A threshold's largest part is the energy to free an atom, which was checked by 24 elements' cohesive energies, without zero-point or spin–orbit terms. In r²SCAN those are a mean of 0.36 eV (6%) off, and the differences between elements 0.51 eV (25%), of which 94% have the right sign. The three thresholds meet the marks that were set beforehand, but those differences miss theirs, of 20%, so a comparison between elemental solids is rough. Its bonds to other elements weren't checked.", "slab": "Al₆₄F₁₆, over 90 Å². The slab was cut from the bulk crystal, with 8 atomic layers. The lowest 3 are held at the bulk's places. The modified layer is the lowest, in r²SCAN+rVV10 in our DFT code, of those that learned potentials proposed after 20,449 trial structures. A plasma leaves a layer that is less ordered, and often thicker. Its lattice is r²SCAN+rVV10's, from our DFT code. Its free atoms were relaxed in r²SCAN in VASP, to a largest force of 0.03 eV/Å.", "threshold_in_r²SCAN": {"eV": 9.8, "between_eV": [9.498, 10.02], "found": "where the spare energy vanishes, by interpolation", "the_F_leaves_just_above_it_as": "F", "ratio_to_the_frozen_removal_energy": 1.23}, "doubts": ["Some of these results are doubtful; see the notes after them."], "the_kicked_atoms": {"about": "In r²SCAN, before the kick. Bonds are judged by distance, up to 1.25 times the covalent radii's sum, but none is counted between a compound's cations, and only one for an H on a non-metal. Bader's charges scatter by about 0.1 e between like atoms.", "kicked_mass_Da": 19.0, "depth_of_the_F_under_the_highest_atom_Å": 0.0, "bonds_to_the_rest_Å": {"F–Al": [1.82, 1.82]}, "Bader_charges_e": {"the_kicked_F": -0.85, "mean_of_the_atoms_that_hold_it": {"Al": 2.56}}}, "frozen_removal_energy": {"about": "The energy to take the kicked atoms far away with every atom frozen, theirs and the slab's, as single points on the r²SCAN structure. The slab and the free atoms are each neutral, and each the lowest that a few starting spins led to. The other methods start from r²SCAN's electronic states, and only rVV10 has long-range dispersion. Nothing relaxes, so it's more than a desorption energy.", "eV": {"r²SCAN": 7.97, "r²SCAN+rVV10": 8.02, "PBEsol": 8.08, "RPBE": 7.38}, "the_methods": "agree that it costs energy", "spread_eV": 0.7, "spread_%_of_r²SCAN's": 8.7, "moments_in_r²SCAN_μB": {"free F": 1, "the slab that is left": 0.95}, "note": "The slab that is left has 1.0 μB in PBEsol and 1.0 μB in RPBE."}, "trials_in_r²SCAN": [{"kick_eV": 9.498, "outcome": "F comes clear, but would fall back", "after_fs": 49, "steps_calculated": 34, "highest_rise_Å": 3.02, "kinetic_energy_along_the_normal_eV": 1.37, "binding_that_remains_eV": 1.73, "spare_eV": -0.39, "drift_of_the_total_energy_%_of_the_kick": 0.3}, {"kick_eV": 10.02, "outcome": "F leaves", "after_fs": 46, "steps_calculated": 34, "highest_rise_Å": 3.02, "kinetic_energy_along_the_normal_eV": 1.91, "binding_that_remains_eV": 1.59, "spare_eV": 0.28, "drift_of_the_total_energy_%_of_the_kick": 0.3}, {"kick_eV": 11.46, "outcome": "F leaves", "after_fs": 39, "steps_calculated": 34, "highest_rise_Å": 3.03, "kinetic_energy_along_the_normal_eV": 3.43, "binding_that_remains_eV": 1.27, "spare_eV": 2.11, "drift_of_the_total_energy_%_of_the_kick": 0.4}], "the_slowest_flight_that_left": {"about": "In r²SCAN, after the kick of 10.02 eV. The rise, the kinetic energy and the pull are along the normal, for the centre of mass of the kicked atoms with any ligands that hung on them, less any that have broken away. Their moment is that within the PAW spheres, which hold only part of it.", "columns": ["fs", "rise_Å", "kinetic_energy_eV", "the_cell's_potential_energy_eV", "pull_back_eV_per_Å", "moment_μB"], "rows": [[5.48, 0.54, 8.55, 1.47, 4.3, 0.0], [11.65, 1.07, 6.24, 3.66, 4.03, 0.0], [17.64, 1.51, 4.67, 5.07, 3.01, 0.0], [26.08, 2.05, 3.32, 6.22, 2.07, 0.0], [36.04, 2.58, 2.41, 6.96, 1.37, 0.0], [45.6, 3.02, 1.91, 7.28, 0.81, 0.0]], "hardest_pull_eV_per_Å": 4.45, "at_a_rise_of_Å": 0.71, "as_F_comes_clear": {"angle_from_the_normal_deg": 1, "kinetic_energy_of_its_sideways_motion_eV": 0.0, "kinetic_energy_of_the_slab_eV": 0.86, "largest_move_of_an_atom_of_the_slab_Å": 0.61}}, "least_energy_of_a_particle_that_could_give_the_kick": {"about": "By the kinematics of one elastic head-on collision, from the r²SCAN threshold. They hold only for one direct hit from behind the atom, as by an electron that has crossed a thin foil, and aren't thresholds for a plasma's ions.", "an_ion_eV": {"He": 17.0, "Ne": 9.81, "Ar": 11.2, "Kr": 16.3, "Xe": 22.2}, "an_electron_keV": 78.8}, "tests_of_the_method": {"The frozen removal energy in r²SCAN on a shifted 3×4 mesh": {"eV": 7.97, "difference_eV": 0.0, "difference_%": 0.0}}, "structure": {"about": "In Å, with atoms counted from 0.", "cell": [[11.281, 0.0, 0.0], [0.0, 7.977, 0.0], [0.0, 0.0, 27.2]], "symbols": ["Al", "Al", "Al", "Al", "Al", "Al", "Al", "Al", "Al", "Al", "Al", "Al", "Al", "Al", "Al", "Al", "Al", "Al", "Al", "Al", "Al", "Al", "Al", "Al", "Al", "Al", "Al", "Al", "Al", "Al", "Al", "Al", "Al", "Al", "Al", "Al", "Al", "Al", "Al", "Al", "Al", "Al", "Al", "Al", "F", "Al", "Al", "Al", "Al", "Al", "Al", "Al", "Al", "Al", "Al", "Al", "Al", "Al", "Al", "Al", "Al", "Al", "Al", "Al", "Al", "F", "F", "F", "F", "F", "F", "F", "F", "F", "F", "F", "F", "F", "F", "F"], "positions": [[1.41, 1.994, 2.0], [1.41, 5.983, 2.0], [4.23, 1.994, 2.0], [4.23, 5.983, 2.0], [7.051, 1.994, 2.0], [7.051, 5.983, 2.0], [9.871, 1.994, 2.0], [9.871, 5.983, 2.0], [2.82, 3.988, 3.41], [2.82, 0.0, 3.41], [5.64, 3.988, 3.41], [5.64, 0.0, 3.41], [8.461, 3.988, 3.41], [8.461, 0.0, 3.41], [0.0, 3.988, 3.41], [0.0, 0.0, 3.41], [4.23, 5.983, 4.82], [4.23, 1.994, 4.82], [7.051, 5.983, 4.82], [7.051, 1.994, 4.82], [9.871, 5.983, 4.82], [9.871, 1.994, 4.82], [1.41, 5.983, 4.82], [1.41, 1.994, 4.82], [5.632, -0.017, 6.27], [5.636, 3.992, 6.265], [8.454, 0.0, 6.268], [8.457, 3.986, 6.286], [6.997, 2.024, 7.747], [7.038, 5.939, 7.714], [9.869, 2.029, 7.69], [9.884, 5.951, 7.669], [8.435, 3.992, 9.203], [8.439, 0.006, 9.047], [0.0, 4.002, 9.287], [-0.024, 0.022, 9.085], [9.85, 6.062, 10.487], [9.762, 1.965, 10.503], [-0.175, 8.071, 11.844], [1.386, 1.926, 10.539], [2.485, 1.372, 12.983], [1.128, 4.072, 14.209], [2.333, -1.159, 12.982], [3.945, 4.112, 14.028], [1.285, 2.283, 14.116], [11.29, -0.003, 6.24], [11.295, 3.986, 6.274], [14.103, -0.014, 6.284], [14.104, 3.989, 6.288], [12.697, 2.017, 7.732], [12.705, 5.945, 7.733], [15.507, 2.006, 7.728], [15.524, 5.922, 7.819], [15.448, 9.848, 10.572], [14.114, -0.031, 9.12], [5.633, 4.009, 9.352], [5.597, -0.069, 9.191], [14.124, 11.952, 9.258], [12.682, 6.092, 10.577], [7.128, 6.064, 10.545], [7.006, 1.863, 10.559], [8.268, 1.36, 12.958], [6.772, 4.076, 14.083], [8.238, -1.207, 12.953], [9.59, 4.074, 14.193], [9.455, 5.871, 14.044], [6.925, 5.878, 13.964], [5.377, 4.082, 12.9], [8.229, 4.073, 12.935], [11.004, 4.073, 13.048], [3.769, -2.078, 13.767], [2.457, 4.066, 12.918], [5.34, 4.121, 15.199], [3.806, 2.308, 13.932], [1.234, 5.876, 14.136], [2.606, 4.129, 15.28], [6.93, 2.279, 13.959], [8.147, 4.08, 15.305], [10.991, 4.07, 15.356], [9.457, 2.276, 14.06]], "held_atoms": [0, 1, 2, 3, 4, 5, 6, 7, 8, 9, 10, 11, 12, 13, 14, 15, 16, 17, 18, 19, 20, 21, 22, 23], "kicked_atoms": [78], "direction_of_the_kick": [0, 0, 1], "moves_of_over_0.2_Å_by_the_end_of_the_trial_at_10.02_eV": {"Al 41": [0.17, 0.0, 0.15], "Al 64": [-0.17, 0.0, 0.13], "F 69": [0.0, -0.01, 0.61], "F 78": [0.01, 0.0, 3.02]}}, "notes_on_the_results": {"doubts": ["At 9.498 eV much binding remained where the trajectory stopped, 1.73 eV (18% of the kick). That usually means that the fragment still shares charge with the slab, which r²SCAN exaggerates. Any further loss to the slab is neglected.", "At 10.02 eV much binding remained where the trajectory stopped, 1.59 eV (16% of the kick). That usually means that the fragment still shares charge with the slab, which r²SCAN exaggerates. Any further loss to the slab is neglected."]}, "run_times": ["r²SCAN relaxation in VASP (80 atoms): 843 s on 32 vCPUs (AMD EPYC).", "single point in VASP (r²SCAN), 7 runs (79 to 80 atoms): 188 to 1,159 s each on 32 vCPUs (AMD EPYC, Intel Xeon).", "single points of a free atom or molecule in VASP, in several spin states (r²SCAN) (1 atoms): 45 s on 16 vCPUs (AMD EPYC).", "a leg of a r²SCAN trajectory in VASP, 3 runs (80 atoms): 2,454 to 2,672 s each on 32 vCPUs (AMD EPYC, Intel Xeon).", "single points in VASP (r²SCAN, r²SCAN+rVV10, PBEsol, RPBE), 2 runs (79 to 80 atoms): 385 to 1,241 s each on 32 vCPUs (AMD EPYC).", "single points of a free atom or molecule in VASP, in several spin states (r²SCAN, r²SCAN+rVV10, PBEsol, RPBE) (1 atoms): 59 s on 16 vCPUs (AMD EPYC).", "r²SCAN single point in VASP, with Bader's charges by critic2 (80 atoms): 369 s on 32 vCPUs (AMD EPYC)."]}